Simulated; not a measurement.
{"formula": "Sr2AlGeP", "space_group": "P2_1/m", "property": "point defect", "of": {"defect": "Mg on Al's site"}, "method": {"name": "HSE06 supercell at one k-point, with the atoms held where r²SCAN+rVV10 left them after a search in PBEsol, and corrected for its size", "program": "VASP 6.6.1, with our DFT code for the band gap and the permittivities, and pydefect 0.10.1 for the correction"}, "notes": ["Charges from +1 to −1 were calculated, in a supercell of 50 atoms whose images lie 10.9 Å apart. There, at one mean-value k-point, away from Γ, VASP relaxed ten defect structures with PBEsol, and then, with r²SCAN+rVV10, the best at each charge that the defect held. A relaxation stops, often at its first step in the second functional, once it is predicted to gain under 4 meV more in the first or 8 meV in the second, and that gain is counted. One that runs out of steps may have up to 50 meV left. The size correction (after Kumagai and Oba) uses a static permittivity of 17 to 22 by axis.", "Only the nearest neighbours are listed, so longer bonds may be left out.", "A shallow level's depth isn't the hybrid's own, since the model takes its mass and permittivity from the study in r²SCAN."], "caution": "The crystal's structure or ground state is in some doubt; see the notes after the results.", "structure": {"cell": {"a": 7.521, "b": 4.246, "c": 9.296, "beta": 107.16}, "sites": [["Sr", "2e", 0.176, 0.25, 0.4004], ["Sr", "2e", 0.2295, 0.25, 0.9625], ["Al", "2e", 0.5078, 0.25, 0.7311], ["Ge", "2e", 0.6812, 0.25, 0.3031], ["P", "2e", 0.8235, 0.25, 0.8238]], "relaxed_in": "r²SCAN+rVV10", "starting_structure": "a calculated one from the Alexandria database"}, "values": {"host_band_gap_eV": 0.68, "stable_charges": [0, -1], "transition_levels": [{"charges": "0/-1", "above_valence_band_eV": 0.0, "below_conduction_band_eV": 0.68, "kind": "shallow acceptor"}]}, "ground_state": {"method": "r²SCAN+rVV10", "program": "our DFT code", "energy_above_hull_meV_per_atom": 47, "magnetic_order": "none"}, "notes_on_the_results": {"notes": ["VASP then ran HSE06 on two of the defect's structures and on the perfect cell, with the atoms held. Those are the states that were stable in r²SCAN or might become so, and the hybrid hasn't tested any other charge. The valence-band top is the perfect cell's highest level, moved by r²SCAN's step from its k-point to the true top, and the gap of 0.7 eV is HSE06's by our DFT code.", "As the Fermi level rises through the gap, the defect's charge goes from 0 to −1. (0/−1) is shallow: no deeper state of its hole was found, and a hydrogen-like model with a calculated band mass of 0.25 free-electron masses binds it by under 0.01 eV. No positive state was found to be stable in the gap.", "Counting from the valence-band top, the study from r²SCAN+rVV10's energies, in the same gap, has (0/−1) shallow, under 0.01 eV from the valence-band top by a hydrogen-like model.", "At a charge of −1, it has 1 P at 2.41 Å and 2 Ge at 2.66 Å, where Al had 1 P at 2.27 Å and 2 Ge at 2.52 Å.", "The remaining notes are on the crystal's structure and ground state.", "In r²SCAN+rVV10, a gap as narrow as this crystal's is often half the real one, or less."], "on_the_method": {"known_error": "Only two deep acceptors' levels were checked, which were 0.06 and 0.13 eV deeper than measured."}}, "run_times": {"this_property": ["Our DFT code, r²SCAN single point, 2 runs (10 atoms): 9 s (36 k-points) and 24 s (144 k-points) on 4 vCPUs (AMD EPYC).", "Our DFT code, r²SCAN single point with band energies (10 atoms, 84 k-points, bands at 142 k-points): 16 s on 16 vCPUs (AMD EPYC).", "Our DFT code, r²SCAN single point with band energies, 3 runs (10 atoms, 84 k-points): from 18 s to 19 s (both of those: bands at 30 k-points) on 4 vCPUs (AMD EPYC), summing to 55 s.", "Our DFT code, HSE06 single point with band energies (10 atoms, 48 k-points, bands at 4 k-points): 1.9 min on 16 vCPUs (Intel Xeon).", "Our DFT code, r²SCAN single point with band energies (10 atoms, 72 k-points, bands at 4 k-points): 12 s on 4 vCPUs (Intel Xeon).", "Our DFT code, r²SCAN DFPT Γ-point phonons, permittivity and Born charges with their ground state (10 atoms, 84 k-points, 360-point k-mesh for the density and further k-points of its own for the field's response): 4.4 min on 16 vCPUs (Intel Xeon).", "pydefect, finite-size charge corrections, 10 runs: 2 to 3 s each on 4 vCPUs (AMD EPYC), summing to 24 s.", "Its runs, timed or not, include those on the perfect crystal, and the semilocal search for the defect's structures."]}}